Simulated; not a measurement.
{"formula": "Ba12Zn5In", "space_group": "Immm", "property": "relaxed structure and formation energy", "method": {"name": "r²SCAN", "program": "dft", "known_error": "On alloys and other crystals with few anions or none in our tests, it missed measured formation enthalpies by 0.05 eV per atom and volumes by 1.5% on average. Its competing phases and elements may have used any of our builds. Put on one zero, their energies agreed within 0.13 meV per atom in nine of ten, but about one magnetic run in fifty ended in another state."}, "notes": ["The hull is built from a list of measured and predicted phases of these elements, in the same method. Most of those were relaxed by a learned potential and then loosely by DFT, which in a few left the potential's cell as it was.", "The states at the Fermi level are averaged over about 0.1 eV.", "A label such as Ba1 counts that element's sites, in the structure's order.", "The formation energy is relative to bcc Ba, hcp Zn and tetragonal In.", "Our list of phases has no other structure of this formula, so none was compared.", "r²SCAN can give a metal moments that are too large, or that the real one lacks, and can choose the wrong order."], "structure": {"cell": {"a": 11.213, "b": 11.828, "c": 11.996}, "sites": [["Ba", "8l", 0, 0.1778, 0.2453], ["Ba", "8m", 0.3127, 0, 0.3349], ["Ba", "8n", 0.2703, 0.172, 0], ["Zn", "2a", 0, 0, 0], ["Zn", "4g", 0, 0.3381, 0], ["Zn", "4j", 0.5, 0, 0.1042], ["In", "2c", 0.5, 0.5, 0]], "relaxed_in": "r²SCAN", "before_relaxation": {"source": "a calculated one from the Alexandria database", "space_group": "Immm", "cell": {"a": 11.272, "b": 11.761, "c": 11.926}, "sites": [["Ba", "8l", 0, 0.1829, 0.2468], ["Ba", "8m", 0.3024, 0, 0.3333], ["Ba", "8n", 0.2672, 0.1733, 0], ["Zn", "2a", 0, 0, 0], ["Zn", "4g", 0, 0.345, 0], ["Zn", "4j", 0.5, 0, 0.1088], ["In", "2c", 0.5, 0.5, 0]]}}, "values": {"formation_energy_eV_per_atom": -0.159, "energy_above_hull_meV_per_atom": 41, "cohesive_energy_eV_per_atom": 2.06, "band_gap_eV": 0.0, "states_at_fermi_level_per_eV_per_atom": 0.92, "unenhanced_sommerfeld_coefficient_mJ_per_K2_per_mol_of_atoms": 2.16, "density_g_per_cm3": 4.36, "volume_Å3_per_atom": 44.19, "magnetic_order": "ferromagnetic", "kind_of_order_is_decided_in_this_method": true, "net_moment_μB_per_formula_unit": 1.55, "dimensions_of_bonding": 3, "is_polar": false, "nearest_neighbours_Å": {"Zn–Zn": 2.5, "Ba–Zn": 3.46, "Ba–In": 3.71}, "neighbours": {"Ba1": "3 Zn (1 at 3.50, 1 at 3.62 and 1 at 4.22 Å), 1 In at 3.71 Å and 9 Ba at 4.21 to 4.46 Å", "Ba2": "3 Zn (2 at 3.46 and 1 at 3.47 Å), 10 Ba at 3.96 to 4.53 Å and 1 In at 4.03 Å", "Ba3": "4 Zn (2 at 3.51, 1 at 3.61 and 1 at 3.65 Å) and 9 Ba at 4.07 to 4.53 Å", "Zn1": "8 Ba (4 at 3.62 and 4 at 3.65 Å)", "Zn2": "8 Ba (4 at 3.46, 2 at 3.50 and 2 at 3.61 Å)", "Zn3": "1 Zn at 2.50 Å and 8 Ba (2 at 3.47, 4 at 3.51 and 2 at 4.22 Å)", "In": "8 Ba (4 at 3.71 and 4 at 4.03 Å)"}, "lowest_mixture_of_other_formulas": [{"formula": "Ba2Zn", "space_group": "I4/mmm", "share_of_atoms": 0.765, "formation_energy_eV_per_atom": -0.149, "structure_is_from": "the Materials Project"}, {"formula": "Ba28In11", "space_group": "Imm2", "share_of_atoms": 0.197, "formation_energy_eV_per_atom": -0.395, "structure_is_by_analogy": true}, {"formula": "Ba2Zn3", "space_group": "Immm", "share_of_atoms": 0.038, "formation_energy_eV_per_atom": -0.215, "structure_is_from": "Alexandria"}], "energy_above_that_mixture_meV_per_atom": 41}, "notes_on_the_results": {"notes": ["DFT reaches this structure both by itself and after a learned potential has taken the relaxation's first steps. No distortion of lower symmetry was looked for, except any that an order of spins or orbitals brings, so the crystal may be unstable against one."]}, "run_times": {"relaxation_and_ground_state": ["The learned potential PET-MAD, first guess at the structure, which DFT may not use (18 atoms): 13 s on 4 vCPUs (Intel Xeon).", "r²SCAN single point, 2 runs (18 atoms, 16 k-points, spin-polarised): 2.0 to 3.0 min each on 4 vCPUs (Intel Xeon).", "r²SCAN single point, 11 runs (light settings): from 10 s (18 atoms, 72 k-points) to 2.2 min (36 atoms, 32 k-points, spin-polarised) on 16 vCPUs, summing to 13 min.", "r²SCAN relaxation, 8 runs (spin-polarised): from 35 s (18 atoms, 3×3×3 k-mesh, 4 steps) to 8.0 min (36 atoms, 30 k-points, 8 steps) on 16 vCPUs, summing to 30 min.", "r²SCAN single point with band energies (18 atoms, 192 k-points, bands at 51 k-points, spin-polarised): 2.3 min on 16 vCPUs (AMD EPYC).", "Together these used 12 vCPU-hours."]}}